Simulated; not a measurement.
{"material": "amorphous Zr₀.₈Sr₀.₂O₁.₈ on monolayer MoS₂", "family": "amorphous insulators on monolayer channels", "design": {"channel": "MoS2", "host": "Zr", "guest": "Sr", "share": 0.2, "nitrogen": 0}, "what": "one periodic stack of amorphous Zr₀.₈Sr₀.₂O₁.₈ and monolayer MoS₂, with two interfaces", "formula": "Mo12Sr8Zr32H8O76S24", "method": "A stack is periodic, with one perfect trigonal prismatic sheet of 12 formula units between the two faces of a film of the insulator. The film was melted and quenched alone by the learned potential PET-MAD, with every mass set to 25 u, and four hydrogens on each face, which extra anions balance (two H₂O in an oxide). Restraints kept it within 21 Å, the anions apart, and each hydrogen on an anion near its face. That potential, with D3's dispersion, laid the sheet on the film and set the stack's height. Then r²SCAN+rVV10 relaxed its atoms for up to about eight steps at Γ, and r²SCAN at one other k-point lined up the sheet and the film's middle by the potentials at their atoms. The insulator's edges are medians over 6 cells of the glass alone, which PET-MAD quenched and r²SCAN relaxed. They are from PBE0 with 1/ε∞ of exact exchange, in one snapshot of PET-MAD's zero-point and 300 K vibrations. The sheet is cut from the 2H crystal, as r²SCAN+rVV10 relaxes that. Its edges are the free sheet's in HSE06, each moved as spin–orbit coupling moves r²SCAN's. The code is our DFT code, but for the crystal, the spin–orbit shifts and the glass's ε∞, which are VASP's.", "check_against_measurements": {"summary": "This method failed its check, against 20 barriers for holes by photoemission on MoS₂ and WS₂ of one or more layers. A change of insulator was 1.31 eV off (root mean square), where 0.5 was allowed and predicting no change gives 1.28. The values were 1.0 eV off, and the worst, one each of TiO₂ and ZnO, 2.5 eV. Three changes of channel on silica were 0.95 eV off, against 0.57. Six conduction edges by internal photoemission were from 0.4 eV too low to 1.4 eV too high. These figures are from before hydrogen was tethered to the anions in the melt. The channel's gap, which the barrier for electrons subtracts, is unchecked, as are the density, the permittivity and the bonds.", "properties": {}}, "caveats": ["The barriers rest on the dipoles of the film's faces, which the potential and the assumed amount of hydrogen set, and the standard errors leave that out. The potential feels no long-range field, and nothing keeps a film unpolarised. So a stack's barriers are for the film's middle, between faces whose own can differ by 2 eV. An insulator that is grown on a sheet may meet it quite differently, and its screening of the sheet's gap isn't included.", "A stack has a gap if r²SCAN gives it over 0.3 eV at its one k-point. The others are averaged in, and the mean is unsound if they are the majority.", "By our own rule, a cell is partly crystallised if its cations' strongest Bragg peak is over half a perfect crystal's. Glassy ones have 0.15 to 0.4 of it, and some lie between.", "The hybrid's gaps of these glasses can miss those of real films by about 2 eV either way. Silica's is 9.9 eV against a measured 8.9 (Afanas'ev and Stesmans, 2000).", "The quick quench leaves defects in some films, such as molecules of water, or silicon with under four anions."], "against_photoemission": "This very pair wasn't compared. In the check's ZrO₂ on monolayer MoS₂, the barrier for holes is 1.51 eV below one group's measured value. In the check's ZrO₂ on multilayer MoS₂, the barrier for holes is 0.23 eV above one group's measured value. Those two groups' measurements conflict by about 1.7 eV, once the calculated change with thickness is allowed for. This design may miss by another amount.", "this_stack": {"electron_barrier_ev": 2.944, "hole_barrier_ev": 0.794, "r2scan_gap_at_one_k_point_ev": 1.798}, "mean_of_all_stacks": {"electron_barrier_ev": 2.738, "hole_barrier_ev": 1.001, "percent_with_a_gap": 100.0}, "partly_crystallised": false, "strongest_bragg_peak_of_the_cations": 0.33, "closest_pair_across_without_hydrogen": {"atoms": "S–O", "angstrom": 2.82}, "hydrogens_on_no_anion": 0, "oxygens_with_two_or_more_hydrogens": 0, "quench_ps": 15.0, "structure_from_learned_potential": {"lattice_angstrom": [[11.0, 0.0, 0.0], [-5.5, 9.526, 0.0], [0.0, 0.0, 23.373]], "sites_fractional": [["Mo", 0.1712, 0.6629, 0.0618], ["S", 0.8365, 0.3256, 0.9951], ["S", 0.8365, 0.3269, 0.1283], ["Mo", 0.338, 0.9928, 0.0616], ["S", 0.0049, 0.6608, 0.9952], ["S", 0.0037, 0.6603, 0.1284], ["Mo", 0.1703, 0.1569, 0.0617], ["S", 0.8372, 0.8255, 0.9958], ["S", 0.8374, 0.8257, 0.1285], ["Mo", 0.3377, 0.4935, 0.0617], ["S", 0.0042, 0.1594, 0.9956], ["S", 0.0042, 0.1583, 0.1279], ["Mo", 0.5035, 0.8256, 0.0623], ["S", 0.1687, 0.4946, 0.9964], ["S", 0.1698, 0.4957, 0.1267], ["Mo", 0.505, 0.3251, 0.0614], ["S", 0.171, 0.9918, 0.995], ["S", 0.1717, 0.9923, 0.1283], ["Mo", 0.6702, 0.6596, 0.062], ["S", 0.3368, 0.3226, 0.996], ["S", 0.3378, 0.3255, 0.1267], ["Mo", 0.8369, 0.9917, 0.062], ["S", 0.5049, 0.661, 0.9958], ["S", 0.5039, 0.6592, 0.1289], ["Mo", 0.67, 0.1594, 0.0619], ["S", 0.3387, 0.8267, 0.9952], ["S", 0.3381, 0.8277, 0.1288], ["Mo", 0.8376, 0.4934, 0.0614], ["S", 0.5047, 0.1588, 0.9949], ["S", 0.5039, 0.1596, 0.1282], ["Mo", 0.0046, 0.8261, 0.0619], ["S", 0.6702, 0.4935, 0.9948], ["S", 0.6707, 0.493, 0.128], ["Mo", 0.0023, 0.3257, 0.0618], ["S", 0.6702, 0.9924, 0.9957], ["S", 0.6704, 0.9926, 0.1288], ["O", 0.1228, 0.23, 0.68], ["Zr", 0.8875, 0.3807, 0.836], ["O", 0.1097, 0.593, 0.4441], ["Zr", 0.7246, 0.0696, 0.4311], ["O", 0.1676, 0.7842, 0.3386], ["Zr", 0.0733, 0.6517, 0.7376], ["O", 0.9372, 0.9921, 0.8683], ["O", 0.3822, 0.4881, 0.4262], ["O", 0.64, 0.6618, 0.6727], ["O", 0.7202, 0.4263, 0.2963], ["Zr", 0.5341, 0.7007, 0.4114], ["O", 0.0912, 0.0276, 0.2645], ["O", 0.8602, 0.4794, 0.3881], ["O", 0.5598, 0.1319, 0.6082], ["O", 0.7769, 0.2273, 0.5016], ["O", 0.1119, 0.585, 0.8136], ["Zr", 0.9915, 0.3032, 0.7158], ["Zr", 0.8483, 0.7039, 0.6407], ["Zr", 0.2738, 0.5461, 0.8279], ["O", 0.8866, 0.9002, 0.6625], ["O", 0.2456, 0.2486, 0.4725], ["O", 0.6887, 0.8945, 0.7451], ["O", 0.5227, 0.8602, 0.6398], ["Zr", 0.5279, 0.8367, 0.5449], ["O", 0.3241, 0.0912, 0.5661], ["O", 0.7466, 0.9751, 0.5724], ["Sr", 0.9619, 0.2399, 0.5689], ["Zr", 0.218, 0.1685, 0.6165], ["Zr", 0.7423, 0.581, 0.3535], ["Zr", 0.3094, 0.327, 0.7364], ["Zr", 0.1883, 0.024, 0.4909], ["Zr", 0.0765, 0.2082, 0.4203], ["O", 0.4263, 0.2989, 0.2483], ["O", 0.4159, 0.4848, 0.7921], ["Zr", 0.1446, 0.6033, 0.3583], ["O", 0.0846, 0.3574, 0.4788], ["Sr", 0.9138, 0.8619, 0.7723], ["O", 0.9065, 0.7663, 0.3375], ["O", 0.0312, 0.341, 0.8804], ["O", 0.6921, 0.4931, 0.6081], ["O", 0.3765, 0.0053, 0.8438], ["O", 0.1101, 0.0291, 0.408], ["O", 0.0592, 0.0648, 0.5561], ["O", 0.0232, 0.7347, 0.5989], ["O", 0.3322, 0.0565, 0.3307], ["Sr", 0.5864, 0.4318, 0.8469], ["Zr", 0.7326, 0.9529, 0.662], ["Sr", 0.6566, 0.9488, 0.28], ["Zr", 0.459, 0.3518, 0.4474], ["O", 0.2477, 0.0395, 0.6775], ["O", 0.0945, 0.4978, 0.6793], ["O", 0.3727, 0.5366, 0.6866], ["O", 0.6316, 0.1566, 0.2749], ["O", 0.9755, 0.8247, 0.4953], ["O", 0.8899, 0.4077, 0.7497], ["Zr", 0.5008, 0.5074, 0.6165], ["O", 0.9101, 0.258, 0.3941], ["O", 0.4296, 0.6329, 0.5789], ["O", 0.4969, 0.4732, 0.5258], ["Zr", 0.3773, 0.9683, 0.6431], ["O", 0.5453, 0.9952, 0.489], ["O", 0.9031, 0.5351, 0.5166], ["Zr", 0.3008, 0.04, 0.7678], ["Zr", 0.1089, 0.9299, 0.3345], ["Zr", 0.1148, 0.7016, 0.5296], ["O", 0.6908, 0.6599, 0.7986], ["O", 0.4288, 0.7299, 0.8039], ["O", 0.2284, 0.8698, 0.4801], ["Zr", 0.0517, 0.1788, 0.2758], ["Sr", 0.3881, 0.9268, 0.4014], ["Zr", 0.0452, 0.1928, 0.8384], ["O", 0.6104, 0.6608, 0.3353], ["O", 0.4439, 0.2622, 0.7666], ["O", 0.0238, 0.4489, 0.3041], ["O", 0.6516, 0.1778, 0.3835], ["Sr", 0.592, 0.006, 0.8088], ["O", 0.345, 0.6583, 0.3538], ["O", 0.1729, 0.1378, 0.7886], ["O", 0.1601, 0.5478, 0.5619], ["O", 0.9025, 0.067, 0.4629], ["O", 0.2526, 0.7677, 0.688], ["O", 0.2572, 0.3577, 0.5814], ["O", 0.4007, 0.7001, 0.4796], ["O", 0.5138, 0.3696, 0.3646], ["Sr", 0.381, 0.4687, 0.3058], ["O", 0.5944, 0.9026, 0.3792], ["O", 0.1922, 0.3494, 0.23], ["O", 0.1563, 0.3677, 0.7776], ["O", 0.832, 0.1678, 0.6658], ["O", 0.8467, 0.5316, 0.8681], ["Zr", 0.5572, 0.6781, 0.752], ["Zr", 0.7347, 0.563, 0.5169], ["O", 0.6908, 0.254, 0.8401], ["O", 0.8931, 0.1744, 0.7894], ["Zr", 0.918, 0.4082, 0.4561], ["O", 0.323, 0.8161, 0.5771], ["O", 0.468, 0.0401, 0.724], ["Zr", 0.8603, 0.9071, 0.5203], ["O", 0.6686, 0.8387, 0.4756], ["O", 0.414, 0.321, 0.6588], ["Zr", 0.8155, 0.3168, 0.3225], ["O", 0.3358, 0.4722, 0.8942], ["O", 0.1291, 0.8438, 0.7743], ["O", 0.8972, 0.6515, 0.715], ["O", 0.6315, 0.357, 0.4902], ["O", 0.7406, 0.7223, 0.5637], ["O", 0.6741, 0.5946, 0.4366], ["O", 0.4026, 0.1395, 0.4593], ["O", 0.8843, 0.034, 0.3365], ["Zr", 0.2803, 0.6314, 0.6371], ["Zr", 0.5064, 0.2228, 0.3069], ["Zr", 0.5504, 0.1647, 0.524], ["O", 0.8691, 0.1812, 0.2523], ["Zr", 0.2941, 0.487, 0.5094], ["O", 0.1645, 0.2758, 0.3433], ["Sr", 0.6376, 0.2993, 0.6923], ["H", 0.8573, 0.221, 0.2174], ["H", 0.358, 0.2444, 0.2197], ["H", 0.8732, 0.9421, 0.3444], ["H", 0.1642, 0.41, 0.2116], ["H", 0.3079, 0.9276, 0.866], ["H", 0.9236, 0.6248, 0.8744], ["H", 0.9006, 0.9416, 0.9036], ["H", 0.2973, 0.4623, 0.9319]]}, "structure_after_r2scan": {"lattice_angstrom": [[11.0, 0.0, 0.0], [-5.5, 9.526, 0.0], [0.0, 0.0, 23.373]], "sites_fractional": [["Mo", 0.1508, 0.6688, 0.0683], ["S", 0.8188, 0.3344, 0.0012], ["S", 0.8173, 0.3339, 0.1353], ["Mo", 0.319, 0.0014, 0.0673], ["S", 0.9847, 0.6684, 0.0014], ["S", 0.9843, 0.6679, 0.1354], ["Mo", 0.1519, 0.167, 0.0672], ["S", 0.8179, 0.8336, 0.0013], ["S", 0.8181, 0.8341, 0.1354], ["Mo", 0.3179, 0.5014, 0.0678], ["S", 0.9839, 0.167, 0.0013], ["S", 0.9856, 0.1653, 0.1341], ["Mo", 0.4844, 0.8337, 0.0684], ["S", 0.1485, 0.5011, 0.0027], ["S", 0.1514, 0.5026, 0.1345], ["Mo", 0.485, 0.3338, 0.0669], ["S", 0.1514, 0.9999, 0.0005], ["S", 0.1534, 0.0017, 0.1344], ["Mo", 0.6514, 0.6674, 0.0685], ["S", 0.3177, 0.3341, 0.0004], ["S", 0.3192, 0.3346, 0.1327], ["Mo", 0.8177, 0.9999, 0.068], ["S", 0.4861, 0.6687, 0.002], ["S", 0.4842, 0.6668, 0.1357], ["Mo", 0.6515, 0.1677, 0.0678], ["S", 0.3184, 0.8335, 0.001], ["S", 0.318, 0.8354, 0.135], ["Mo", 0.8185, 0.5011, 0.0681], ["S", 0.4858, 0.1673, 0.0001], ["S", 0.4849, 0.1682, 0.1342], ["Mo", 0.9851, 0.8346, 0.0683], ["S", 0.6526, 0.5019, 0.0007], ["S", 0.6502, 0.4991, 0.1348], ["Mo", 0.984, 0.3335, 0.0686], ["S", 0.6509, 0.0001, 0.0012], ["S", 0.651, 0.0006, 0.135], ["O", 0.1404, 0.2303, 0.6809], ["Zr", 0.9106, 0.3818, 0.8346], ["O", 0.1002, 0.583, 0.4414], ["Zr", 0.736, 0.0592, 0.426], ["O", 0.1563, 0.7769, 0.3402], ["Zr", 0.0921, 0.6576, 0.735], ["O", 0.9546, 0.9906, 0.8656], ["O", 0.3836, 0.4852, 0.4241], ["O", 0.6565, 0.6456, 0.6753], ["O", 0.7098, 0.4182, 0.29], ["Zr", 0.5346, 0.6939, 0.4094], ["O", 0.079, 0.0252, 0.2693], ["O", 0.8601, 0.4809, 0.3805], ["O", 0.5828, 0.1341, 0.6025], ["O", 0.7832, 0.2159, 0.4975], ["O", 0.1278, 0.5879, 0.8116], ["Zr", 0.0113, 0.3089, 0.7132], ["Zr", 0.8603, 0.7043, 0.6372], ["Zr", 0.2953, 0.5605, 0.824], ["O", 0.8964, 0.901, 0.6576], ["O", 0.2631, 0.256, 0.4723], ["O", 0.7075, 0.8943, 0.7407], ["O", 0.5334, 0.856, 0.6377], ["Zr", 0.5378, 0.8354, 0.5419], ["O", 0.3427, 0.0936, 0.5672], ["O", 0.7555, 0.9723, 0.5688], ["Sr", 0.9634, 0.2333, 0.5642], ["Zr", 0.2294, 0.1666, 0.6165], ["Zr", 0.7344, 0.5763, 0.3477], ["Zr", 0.3307, 0.3354, 0.7356], ["Zr", 0.2209, 0.0433, 0.4913], ["Zr", 0.0856, 0.2134, 0.4244], ["O", 0.3924, 0.2743, 0.2446], ["O", 0.4348, 0.4884, 0.796], ["Zr", 0.1287, 0.5912, 0.3554], ["O", 0.094, 0.3598, 0.4809], ["Sr", 0.9342, 0.8672, 0.7673], ["O", 0.8973, 0.7668, 0.3364], ["O", 0.0443, 0.3314, 0.881], ["O", 0.7108, 0.4937, 0.6041], ["O", 0.3957, 0.0022, 0.8383], ["O", 0.1061, 0.0222, 0.4146], ["O", 0.0745, 0.0485, 0.5516], ["O", 0.0297, 0.7414, 0.5897], ["O", 0.3253, 0.0504, 0.3328], ["Sr", 0.6185, 0.4337, 0.8406], ["Zr", 0.7455, 0.9579, 0.6579], ["Sr", 0.6359, 0.931, 0.2811], ["Zr", 0.4765, 0.3613, 0.4438], ["O", 0.2588, 0.0367, 0.6756], ["O", 0.1184, 0.5055, 0.6795], ["O", 0.3914, 0.5393, 0.6875], ["O", 0.6131, 0.1447, 0.2726], ["O", 0.9088, 0.7591, 0.4828], ["O", 0.9085, 0.4113, 0.7482], ["Zr", 0.5195, 0.5081, 0.6138], ["O", 0.9268, 0.2651, 0.3915], ["O", 0.4444, 0.6302, 0.5767], ["O", 0.5135, 0.4651, 0.5242], ["Zr", 0.3934, 0.9736, 0.6375], ["O", 0.5527, 0.992, 0.4855], ["O", 0.9127, 0.519, 0.5207], ["Zr", 0.3205, 0.0451, 0.7634], ["Zr", 0.1009, 0.9246, 0.3395], ["Zr", 0.1218, 0.6876, 0.5272], ["O", 0.7147, 0.6669, 0.7989], ["O", 0.4502, 0.7398, 0.7978], ["O", 0.2117, 0.8626, 0.4781], ["Zr", 0.0346, 0.1706, 0.2829], ["Sr", 0.3812, 0.9122, 0.4022], ["Zr", 0.0598, 0.1897, 0.8344], ["O", 0.6026, 0.6574, 0.3294], ["O", 0.4648, 0.2683, 0.7636], ["O", 0.0148, 0.4407, 0.2967], ["O", 0.6692, 0.178, 0.3823], ["Sr", 0.6133, 0.0131, 0.8017], ["O", 0.3288, 0.6458, 0.3506], ["O", 0.1954, 0.1431, 0.7876], ["O", 0.1782, 0.5492, 0.5631], ["O", 0.9125, 0.0729, 0.4673], ["O", 0.2682, 0.7758, 0.6837], ["O", 0.2674, 0.3517, 0.5799], ["O", 0.4067, 0.6976, 0.4777], ["O", 0.5101, 0.3663, 0.359], ["Sr", 0.3692, 0.4618, 0.304], ["O", 0.5838, 0.8926, 0.3779], ["O", 0.1604, 0.3428, 0.2331], ["O", 0.1728, 0.3714, 0.777], ["O", 0.8497, 0.1728, 0.6631], ["O", 0.8716, 0.5316, 0.8705], ["Zr", 0.5793, 0.6796, 0.7511], ["Zr", 0.7526, 0.5707, 0.5131], ["O", 0.7134, 0.2585, 0.8399], ["O", 0.9095, 0.1756, 0.7856], ["Zr", 0.8996, 0.4013, 0.4518], ["O", 0.3393, 0.8183, 0.5728], ["O", 0.4881, 0.0484, 0.7179], ["Zr", 0.8665, 0.897, 0.5166], ["O", 0.6798, 0.839, 0.4697], ["O", 0.4276, 0.3204, 0.6565], ["Zr", 0.806, 0.311, 0.3182], ["O", 0.3276, 0.5278, 0.9044], ["O", 0.1484, 0.8478, 0.7727], ["O", 0.919, 0.6582, 0.7107], ["O", 0.6656, 0.3659, 0.4776], ["O", 0.7359, 0.7186, 0.5649], ["O", 0.66, 0.5815, 0.4299], ["O", 0.4229, 0.147, 0.4583], ["O", 0.8656, 0.0222, 0.3456], ["Zr", 0.3037, 0.639, 0.6366], ["Zr", 0.4912, 0.215, 0.3021], ["Zr", 0.5783, 0.1727, 0.5187], ["O", 0.849, 0.1644, 0.2563], ["Zr", 0.301, 0.4812, 0.5094], ["O", 0.1655, 0.2651, 0.3453], ["Sr", 0.6581, 0.305, 0.6855], ["H", 0.8303, 0.1972, 0.2208], ["H", 0.3008, 0.2007, 0.2323], ["H", 0.8567, 0.9293, 0.3497], ["H", 0.1174, 0.4016, 0.2368], ["H", 0.3245, 0.9131, 0.8532], ["H", 0.9489, 0.6264, 0.8725], ["H", 0.8936, 0.9324, 0.8957], ["H", 0.2372, 0.46, 0.9202]]}, "definitions": "The barrier for holes is the channel's valence edge less the insulator's, and that for electrons is the insulator's conduction edge less the channel's. By our own rule, the glass's valence edge passes over one filled level for every 20 anions, which in oxides usually puts it 0.2 to 0.7 eV under the highest, and with nitrogen can put it further. Its conduction edge passes over up to as many empty levels that are spread over fewer than ten atoms.", "run_times": ["r²SCAN and HSE06 on the channel in our DFT code, 2 runs (3 to 12 atoms): 8 to 30 s each on 16 vCPUs (AMD EPYC, Intel Xeon).", "melt, quench and vibrations of the glass with PET-MAD, 6 runs (98 atoms): 1,783 to 4,442 s each on 4 vCPUs (AMD EPYC).", "r²SCAN relaxation of the glass in our DFT code, 6 runs (98 atoms): 86 to 854 s each on 16 vCPUs (AMD EPYC).", "levels of the glass in our DFT code, once with HSE06 and twice with dielectric-dependent PBE0, 6 runs (98 atoms): 192 to 297 s each on 16 vCPUs (AMD EPYC, Intel Xeon).", "melt and quench of the film with PET-MAD, 16 runs (124 atoms): 1,060 to 4,736 s each on 4 vCPUs (AMD EPYC, Intel Xeon).", "relaxation of the sheet on the film with PET-MAD and D3, 16 runs (160 atoms): 455 to 1,430 s each on 4 vCPUs (AMD EPYC, Intel Xeon).", "r²SCAN+rVV10 relaxation of the stack in our DFT code, 16 runs (160 atoms): 55 to 274 s each on 16 vCPUs (AMD EPYC, Intel Xeon)."]}